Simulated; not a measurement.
{"formula": "V2MnNiIr2Al2", "space_group": "P-4m2", "property": "magnetic ordering temperature, exchange couplings and magnons", "method": {"name": "r²SCAN linear response, with a classical Monte Carlo", "program": "The DFT code and UppASD 6.0.2"}, "notes": ["The spins are turned slightly, with all the electrons free to relax, and the energy is mapped on E = −Σ J e·e over pairs of unit vectors, so a positive J favours parallel spins.", "The Curie–Weiss temperature is much rougher than an ordering temperature, and can have the wrong sign where couplings compete.", "A coupling's neighbours are the number of such pairs that an atom of its first site has, on average.", "An element's sites are numbered as they come in the structure.", "The values leave out spin–orbit coupling.", "The remaining notes are on the crystal's structure and ground state.", "r²SCAN can give a metal moments that are too large, or that the real one lacks, and can choose the wrong order."], "caution": "Some of these results are doubtful; see the notes after them.", "structure": {"cell": {"a": 4.115, "c": 6.258}, "sites": [["V", "2g", 0, 0.5, 0.2404], ["Mn", "1a", 0, 0, 0], ["Ni", "1c", 0.5, 0.5, 0.5], ["Ir", "1b", 0.5, 0.5, 0], ["Ir", "1d", 0, 0, 0.5], ["Al", "2g", 0, 0.5, 0.7384]], "relaxed_in": "r²SCAN", "starting_structure": "a calculated one from the Open Quantum Materials Database"}, "values": {"curie_temperature_K": 546, "mean_field_temperature_K": 930, "curie_weiss_temperature_K": -1490, "model_keeps_the_order": true, "magnon_bandwidth_meV": 374, "mean_spins_with_what_they_induce_μB": {"V": 1.41, "Mn": 2.69}, "chief_couplings": [{"pair": "V–Mn", "distance_Å": 2.55, "neighbours": 2, "spins": "opposed", "J_meV": -78.5}, {"pair": "V–Mn", "distance_Å": 4.84, "neighbours": 4, "spins": "opposed", "J_meV": -11.2}, {"pair": "V–V", "distance_Å": 4.12, "neighbours": 2, "spins": "parallel", "J_meV": 6.2}, {"pair": "V–V", "distance_Å": 4.12, "neighbours": 2, "spins": "parallel", "J_meV": 3.7}, {"pair": "V–V", "distance_Å": 4.19, "neighbours": 4, "spins": "parallel", "J_meV": 0.17}, {"pair": "V–V", "distance_Å": 4.36, "neighbours": 4, "spins": "parallel", "J_meV": -2.9}, {"pair": "Mn–Mn", "distance_Å": 4.12, "neighbours": 4, "spins": "parallel", "J_meV": -38.4}, {"pair": "Mn–Mn", "distance_Å": 5.82, "neighbours": 4, "spins": "parallel", "J_meV": -9.6}, {"pair": "Mn–Mn", "distance_Å": 6.26, "neighbours": 2, "spins": "parallel", "J_meV": 30.0}]}, "ground_state": {"method": "r²SCAN", "program": "dft", "energy_above_hull_meV_per_atom": 91, "magnetic_order": "ferrimagnetic"}, "notes_on_the_results": {"notes": ["In this calculation it is a metal. The moments on Ni (0.64 μB) and Ir1 (0.12 μB) count as induced, and not as spins. Induced moments are by Hirshfeld's partitioning.", "All of one atom's couplings add up to: V +239, Mn +243 meV. In such a sum each counts as positive where it favours this order. The model fades them out between 12 and 24 Å, and each sum is of the faded ones, though the chief couplings are given whole. Couplings that aren't listed change these sums markedly. In the model, parallel spins lie 278 meV per spin above this order, with the structure held.", "In the model this order is stable against every small turn, so no spiral, canting or other order lies lower.", "Couplings that oppose this order cancel 33% of those that favour it. The Monte Carlo's figure is sensitive to errors in that share. In a ferrimagnet the Curie–Weiss temperature describes only the susceptibility far above the transition, and says little about the transition itself.", "The magnons are from linear spin-wave theory without anisotropy, and the long waves' energy doesn't go as the square of their wavevector, so no stiffness is given for them. The higher magnons would be broadened by the electrons' spin flips.", "The response is on a k-mesh of 864 points, with a smearing of 0.1 eV.", "A metal's distant couplings converge slowly. In our test on 142 metals of up to 16 atoms, by the force theorem, a k-mesh 1.5 times as fine, with the couplings faded out by 36 Å, changed the mean-field temperature by a median 1%. It changed those stiffnesses and magnon speeds that we would give as values by a median 3%, and one in ten by over 14%, and it reversed the order's stability against small turns in 9 of the metals."]}, "run_times": {"this_property": ["r²SCAN single point (8 atoms, 150 k-points, spin-polarised, light settings): 10 s on 4 vCPUs (Intel Xeon).", "r²SCAN single point with exchange couplings (8 atoms, 864 k-points, spin-polarised): 20 min on 8 vCPUs (Intel Xeon).", "UppASD, classical Heisenberg Monte Carlo temperature scan with the model's ground state and spin waves (3 spins and 2,451 couplings per cell, supercells of some thousands of spins): 5.8 min on 4 vCPUs (AMD EPYC).", "Together these used 3.1 vCPU-hours."]}}